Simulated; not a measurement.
{"material": "amorphous In₅₅Ga₄₅ oxide", "family": "amorphous oxide semiconductors", "design": {"base": "Ga", "second": "In", "second_percent": 55, "third": null, "third_percent": 0, "fourth": null, "fourth_percent": 0}, "nominal_atomic_percent": {"Ga": 18.0, "In": 22.0, "O": 60.0}, "method": "One cell of this glass, which learned potentials quenched from the melt and DFT then relaxed. One cell's values scatter about the glass's. Springs kept the hot anions from pairing. So fast a quench leaves more disorder than a real glass has, and the composition may really crystallise or unmix. VASP then calculated the cells in r²SCAN+rVV10 at one k-point, without spin. A cell counts as relaxed if no force is over 0.15 eV/Å. A learned potential proposes how the ions follow a strain or a field, and directions in which it slides are pinned. That can leave one cell's modulus a fifth too high. The moduli are Voigt's averages, an upper bound. Neighbours are counted within 1.32 times the cation's usual distance to its three nearest anions, and their means are over the cations. The mean bond length averages each kind of bond's median. The formation energy is from the elements' crystals and molecules, whose runs had their own cutoff and k-meshes, with no correction. The electrons' responses are plain r²SCAN's. ε∞ is from our DFT code, by perturbation theory on a 3×3×3 mesh, with the cells as VASP had relaxed them. The ions' part of κ is VASP's, with Born charges from a finite field at one k-point. The spectrum is VASP's, of independent electrons on a 3×3×3 mesh, with the empty bands raised by HSE06's shift. Tauc's line is fitted where α is 30,000 to 200,000 per cm, and no gap is given where it ends well below the cells' lowest transitions. The index is at 633 nm, from our DFT code's ε∞, with that spectrum's dispersion.", "check_against_measurements": {"summary": "Against measurements on dense films and bulk glasses of oxides and oxynitrides, this method's mean error, and its root-mean-square error in a change, were: density 1% low and 5% (45 cases); Young's modulus 18% low and 21% (29 cases); index 1% high and 3% (34 cases); dielectric constant κ 3% low and 37% (76 cases); Tauc gap 13% low and 23% (31 cases, and 1 with no value). Over amorphous materials of all sorts, they were 1% high and 2% for 50 bond lengths, and 1% high and 13% for 53 coordination numbers. No formation energy or thermal conductivity was compared. Those cases had ε∞ from VASP's finite field at one k-point, so the index and κ with our DFT code's ε∞ haven't been compared with measurements.", "properties": {"density": {"bar": "met", "least_change_taken_as_resolved": "12%"}, "Young's modulus": {"bar": "missed, with an error in a change of 21% (23% among films), against a bar of 11% and 64% for predicting no change", "least_change_taken_as_resolved": "26%"}, "refractive index": {"bar": "missed, with an error in a change of 4.1% among films, against a bar of 3.5% and 19% for predicting no change", "least_change_taken_as_resolved": "7%"}, "dielectric constant κ": {"bar": "missed, with an error in a change of 37% (45% among films), against a bar of 15% and 90% for predicting no change", "least_change_taken_as_resolved": "57%"}, "mean bond length": {"bar": "missed, with an error in a change of 2.7% among films, against a bar of 2% and 22% for predicting no change", "least_change_taken_as_resolved": "4%"}, "mean coordination number": {"bar": "missed, with an error in a change of 13% (15% among films), against a bar of 10% and 69% for predicting no change", "least_change_taken_as_resolved": "17%"}}}, "atoms_in_the_cell": {"Ga": 18, "In": 22, "O": 60}, "density_g_per_cm3": 6.545, "youngs_modulus_gpa": 132.901, "mean_coordination": 5.45, "mean_bond_length_angstrom": 2.069, "formation_energy_ev_per_atom": -1.895, "static_dielectric_constant": 16.165, "refractive_index": 2.125, "bulk_modulus_gpa": 122.161, "shear_modulus_gpa": 50.392, "electronic_dielectric_constant": 4.298, "hse06_gap_between_levels_at_gamma_ev": 2.469, "failures": [], "structure_from_the_learned_potential": {"cubic_cell_side_angstrom": 10.66, "positions_angstrom": {"Ga": [[1.342, 9.459, 10.009], [8.335, 8.653, 4.245], [8.942, 5.292, 4.475], [5.358, 8.837, 3.312], [1.679, 6.81, 0.638], [6.375, 6.322, 8.59], [8.713, 2.646, 3.467], [3.112, 9.851, 1.912], [3.254, 1.54, 10.284], [5.694, 0.873, 8.66], [3.984, 6.22, 2.731], [3.166, 1.609, 3.907], [9.25, 8.934, 1.06], [2.614, 0.696, 7.182], [3.396, 6.917, 8.478], [0.752, 7.639, 3.302], [8.255, 8.176, 7.496], [0.218, 2.585, 6.186]], "In": [[6.137, 8.589, 0.07], [7.419, 3.454, 10.581], [0.225, 10.6, 3.883], [5.111, 3.321, 2.352], [0.571, 3.574, 9.215], [6.02, 5.941, 5.482], [5.393, 9.118, 6.902], [8.979, 0.692, 9.664], [0.497, 1.636, 1.279], [9.611, 6.564, 9.47], [5.698, 2.31, 5.368], [4.285, 4.752, 10.395], [10.06, 4.738, 1.265], [8.143, 4.115, 7.317], [1.449, 4.603, 3.706], [7.047, 6.09, 2.127], [6.82, 0.497, 2.107], [8.163, 0.558, 6.313], [0.59, 6.068, 6.607], [3.203, 3.714, 6.934], [3.043, 8.208, 5.241], [0.217, 9.534, 6.806]], "O": [[6.983, 9.661, 3.527], [10.528, 6.226, 4.659], [7.319, 9.012, 6.177], [7.756, 7.788, 1.233], [7.689, 7.647, 9.193], [9.404, 9.872, 5.224], [5.151, 9.963, 1.453], [1.757, 2.518, 10.524], [1.51, 2.505, 7.652], [5.68, 9.71, 8.951], [3.902, 1.441, 8.53], [8.497, 5.304, 0.105], [3.094, 5.627, 1.217], [1.408, 10.29, 8.302], [7.824, 6.867, 4.119], [0.654, 5.442, 10.265], [9.845, 8.798, 2.868], [10.043, 4.913, 7.954], [6.676, 4.458, 8.784], [7.966, 10.231, 0.531], [3.17, 4.987, 8.654], [2.347, 7.792, 9.79], [1.516, 4.289, 5.826], [1.085, 8.795, 4.793], [2.752, 10.506, 0.196], [3.444, 1.799, 5.767], [10.508, 8.1, 10.58], [5.12, 7.815, 4.938], [7.241, 2.476, 1.929], [10.63, 10.572, 0.183], [0.561, 6.224, 2.144], [0.512, 3.431, 2.286], [9.606, 2.666, 10.384], [3.491, 9.785, 6.597], [8.545, 4.55, 2.81], [9.626, 1.159, 2.734], [4.509, 2.665, 0.36], [7.547, 6.355, 7.029], [7.574, 1.692, 4.617], [10.074, 7.665, 7.486], [5.228, 7.43, 2.109], [1.916, 8.391, 1.849], [7.571, 4.388, 5.349], [5.081, 4.095, 6.225], [2.28, 7.155, 6.957], [5.027, 1.53, 3.473], [9.245, 2.266, 7.215], [5.39, 5.181, 3.489], [9.02, 10.112, 7.966], [4.99, 7.031, 7.413], [5.075, 6.771, 9.903], [1.953, 0.688, 2.782], [3.723, 9.624, 3.662], [3.152, 3.385, 3.357], [6.13, 0.846, 6.841], [10.004, 3.405, 4.722], [5.993, 4.68, 0.96], [2.59, 6.507, 3.918], [0.865, 0.82, 5.767], [7.098, 1.697, 9.461]]}}, "structure_relaxed_by_dft": {"cubic_cell_side_angstrom": 10.635, "positions_angstrom": {"Ga": [[1.331, 9.429, 9.975], [8.316, 8.62, 4.247], [8.918, 5.265, 4.482], [5.338, 8.848, 3.3], [1.677, 6.79, 0.641], [6.358, 6.31, 8.572], [8.701, 2.648, 3.441], [3.111, 9.828, 1.901], [3.255, 1.537, 10.262], [5.679, 0.889, 8.635], [3.97, 6.21, 2.723], [3.191, 1.528, 3.902], [9.239, 8.931, 1.051], [2.602, 0.704, 7.163], [3.399, 6.903, 8.46], [0.742, 7.603, 3.313], [8.247, 8.173, 7.493], [0.215, 2.587, 6.172]], "In": [[6.134, 8.584, 0.07], [7.391, 3.448, 10.567], [0.223, 10.566, 3.863], [5.084, 3.316, 2.341], [0.595, 3.575, 9.195], [6.004, 5.945, 5.477], [5.387, 9.123, 6.879], [8.959, 0.695, 9.628], [0.49, 1.629, 1.272], [9.588, 6.542, 9.433], [5.719, 2.346, 5.346], [4.284, 4.732, 10.349], [10.028, 4.723, 1.254], [8.108, 4.088, 7.315], [1.48, 4.562, 3.673], [7.021, 6.087, 2.142], [6.825, 0.513, 2.124], [8.155, 0.553, 6.291], [0.598, 6.043, 6.586], [3.194, 3.692, 6.917], [3.04, 8.19, 5.238], [0.235, 9.49, 6.781]], "O": [[6.979, 9.648, 3.522], [10.475, 6.262, 4.664], [7.302, 8.972, 6.148], [7.744, 7.772, 1.242], [7.654, 7.642, 9.186], [9.395, 9.843, 5.219], [5.133, 9.959, 1.459], [1.77, 2.535, 10.523], [1.512, 2.491, 7.642], [5.654, 9.698, 8.934], [3.891, 1.475, 8.497], [8.469, 5.292, 0.074], [3.086, 5.583, 1.214], [1.382, 10.284, 8.281], [7.777, 6.837, 4.13], [0.655, 5.43, 10.239], [9.827, 8.77, 2.864], [10.023, 4.878, 7.92], [6.617, 4.435, 8.77], [7.925, 10.213, 0.513], [3.128, 4.97, 8.631], [2.352, 7.782, 9.772], [1.514, 4.266, 5.793], [1.093, 8.78, 4.795], [2.743, 10.475, 0.177], [3.464, 1.787, 5.753], [10.492, 8.061, 10.559], [5.103, 7.813, 4.911], [7.237, 2.49, 1.916], [10.59, 10.532, 0.191], [0.569, 6.176, 2.151], [0.456, 3.396, 2.313], [9.597, 2.661, 10.365], [3.471, 9.753, 6.609], [8.518, 4.555, 2.795], [9.579, 1.129, 2.717], [4.541, 2.642, 0.35], [7.562, 6.32, 7.028], [7.574, 1.68, 4.598], [10.065, 7.635, 7.485], [5.2, 7.433, 2.089], [1.935, 8.35, 1.873], [7.517, 4.351, 5.344], [5.055, 4.111, 6.212], [2.269, 7.151, 6.949], [5.061, 1.522, 3.46], [9.222, 2.246, 7.212], [5.37, 5.166, 3.493], [8.998, 10.07, 7.95], [4.991, 7.017, 7.365], [5.025, 6.765, 9.865], [1.934, 0.677, 2.746], [3.707, 9.676, 3.688], [3.141, 3.317, 3.321], [6.121, 0.851, 6.81], [9.953, 3.431, 4.728], [5.971, 4.691, 0.962], [2.582, 6.478, 3.932], [0.869, 0.837, 5.727], [7.097, 1.716, 9.417]]}}, "run_times": ["r²SCAN response to a field in our DFT code, 4 runs (100 atoms): 26 to 33 s each on one H100."]}